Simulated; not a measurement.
{"formula": "Li3InAs2", "space_group": "Ibam", "property": "effective masses", "method": {"name": "r²SCAN without spin–orbit coupling or phonons, as the bare bands' conductivity masses, averaged over each edge's carriers at 300 K", "program": "The DFT code and BoltzTraP2 26.3.1", "known_error": "In our tests against HSE06 with spin–orbit coupling, r²SCAN's mean masses were 8% off for the electrons of 12 semiconductors and 13% off for the holes of nine, which were mostly too light."}, "notes": ["A carrier's mass is the harmonic mean over directions.", "The distance to the next band is the least at one k-point, among the states within 0.1 eV of the edge.", "Spin–orbit coupling on its heavy atoms can change the masses markedly.", "Coordinates of k are in the reciprocal axes of the conventional cell."], "values": {"electron_mass_mₑ": 0.33, "electron_masses_by_direction_mₑ": {"along b": 0.28, "along c": 0.34, "along a": 0.39}, "electron_density_of_states_mass_mₑ": 0.32, "effective_density_of_conduction_states_at_300_K_per_cm3": 4.6e+18, "conduction_bottom_at": "zone-boundary point k = (0, 1, 0)", "distance_to_the_next_conduction_band_eV": 1.04, "hole_mass_mₑ": 0.49, "hole_masses_by_direction_mₑ": {"along c": 0.34, "along a": 0.46, "along b": 0.93}, "hole_density_of_states_mass_mₑ": 1.7, "effective_density_of_valence_states_at_300_K_per_cm3": 5.4e+19, "valence_top_at": "Γ", "distance_to_the_next_valence_band_eV": 0.0}, "structure": {"cell": {"a": 5.575, "b": 13.31, "c": 6.476}, "sites": [["Li", "4a", 0, 0, 0.25], ["Li", "8j", 0.2588, 0.3161, 0], ["In", "4b", 0.5, 0, 0.25], ["As", "8j", 0.2467, 0.1213, 0]], "relaxed_in": "r²SCAN", "starting_structure": "a calculated one from the Open Quantum Materials Database"}, "ground_state": {"method": "r²SCAN", "program": "dft", "energy_above_hull_meV_per_atom": 58, "magnetic_order": "none"}, "notes_on_the_results": {"notes": ["Two bands meet at the valence top, to within 5 meV.", "The remaining notes are on the crystal's structure and ground state.", "At its size, the gap in r²SCAN is typically 20 to 40% too narrow, by our tests, and can be under half the real one."]}, "run_times": {"this_property": ["r²SCAN single point with band energies (12 atoms, 96 k-points, bands at 48 k-points): 12 s on 4 vCPUs (Intel Xeon).", "r²SCAN single point with band energies, 5 runs (12 atoms, 96 k-points): from 9 s (bands at 320 k-points) to 25 s (bands at 263 k-points) on 16 vCPUs (Intel Xeon), summing to 85 s.", "BoltzTraP2, band interpolation and Boltzmann transport (12 atoms, 4 bands, 787 irreducible k-points): 19 s on 4 vCPUs (Intel Xeon).", "Together these used 25 vCPU-minutes."]}}